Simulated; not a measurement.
{"formula": "Ho2Au2Sn", "space_group": "P4_2/mnm", "property": "surface energy and work function", "of": {"face": "(1 0 0)", "terminations": ["2 Sn, with 2 Au at 1.00 Å beneath it as cut", "2 Au, with Ho at 0.25 Å beneath it as cut"]}, "method": {"name": "r²SCAN on a slab", "program": "our DFT code", "known_error": "In our r²SCAN tests, work functions were 0.2 eV too low on average and up to 0.7 (37 faces of 16 crystals), and five elements' mean surface energies within 21% of measurement; compounds' are untested."}, "notes": ["The surface stress is rough: in our test on one face of a metal, it went from 0.8 to 1.9 N/m with the mesh and the thickness.", "The cut breaks 13.7 Ho–Au (2.98 to 3.05 Å), 13.7 Ho–Sn (3.42 to 3.48 Å), 6.9 Au–Sn (3.08 Å), 3.4 Au–Au (2.83 Å) and 1.7 Ho–Ho (3.52 Å) bonds per nm², for the two new faces together.", "The slab's two sides differ, so its energy and stress are their means, and any pair of numbers is in the order of the terminations.", "The slab is bare and stoichiometric. A learned potential (PET-OMat) chose its cut and starting positions, from which r²SCAN relaxed it, with its middle held. A reconstruction may have been missed, and no other thickness was tried.", "The values leave out spin–orbit coupling.", "The remaining notes are on the crystal's structure and ground state.", "Ho is calculated as trivalent, with its 4f electrons held in the core, so their moment and levels are left out. Its PAW file is pslibrary's, regenerated with an added f projector that was set by agreement with VASP.", "The ground state's values with spin–orbit coupling are our DFT code's without it, plus the changes that VASP finds in r²SCAN, since our DFT code can't add it with our PAW files that hold 4f electrons in the core."], "caution": "The crystal's structure or ground state is in some doubt; see the notes after the results.", "structure": {"cell": {"a": 7.822, "c": 7.454}, "sites": [["Ho", "4f", 0.1591, 0.1591, 0], ["Ho", "4g", 0.3185, 0.6815, 0], ["Au", "8j", 0.3722, 0.3722, 0.2258], ["Sn", "4d", 0, 0.5, 0.25]], "relaxed_in": "r²SCAN", "starting_structure": "a calculated one from the Materials Project", "slab": {"atoms": 40, "thickness_A": 15.6, "surface_cell": {"a": 7.45, "b": 7.82, "gamma": 90.0}}}, "values": {"mean_surface_energy_J_per_m2": 1.15, "work_function_eV": [4.49, 3.88], "mean_tensile_surface_stress_averaged_over_directions_N_per_m": 1.9, "outer_atoms_move_out_from_slab_middle_A": [{"Sn": -0.21}, {"Au": 0.24}]}, "ground_state": {"method": "r²SCAN", "program": "our DFT code", "energy_above_hull_meV_per_atom": 39, "magnetic_order_without_4f_moments": "none"}, "notes_on_the_results": {"notes": ["Another cut of this face gives 1.13 J/m².", "The remaining notes are on the crystal's structure and ground state.", "Learned potentials relaxed some other structures of this formula and put them higher, and DFT didn't calculate them, so one may still be lower."]}, "run_times": {"this_property": ["The learned potential PET-OMat, first guess at the structure, which DFT may not use (20 atoms): 15 s on 4 vCPUs (AMD EPYC).", "The learned potential PET-OMat, screening and relaxations of candidate slabs, 3 runs (at most 112 atoms): from 99 s (1 face) to 5.6 min (14 faces) on 16 vCPUs (AMD EPYC), summing to 8.9 min.", "Our DFT code, r²SCAN relaxation in a fixed cell, 7 runs (cell with vacuum): from 56 s (40 atoms, 25 k-points, 6 steps) to 10 min (80 atoms, 15 k-points, 5 steps) on 16 vCPUs, summing to 32 min.", "Our DFT code, r²SCAN single point, 12 runs: from 38 s (20 atoms, 441 k-points) to 6.5 min (80 atoms, 28 k-points, cell with vacuum) on 16 vCPUs, summing to 29 min.", "Together these used 19 vCPU-hours.", "These runs were for 7 cuts of its faces together."]}}